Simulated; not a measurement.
{"formula": "La2BiTe", "space_group": "R-3m", "property": "optical response and colour of a metal", "method": {"name": "r²SCAN+rVV10", "program": "dft", "known_error": "In our tests on 21 metals, its reflectance near 633 nm missed the measured one by 4 percentage points in the median, but by 19 to 28 in copper, TiN and AuAl₂, and in an earlier test by 38 in VN."}, "notes": ["The spectrum is that of independent particles, without local fields or spin–orbit coupling. The free electrons' damping isn't calculated, but taken as 0.1 eV. The transitions between bands are smeared by 0.1 eV, and their lifetimes, which would smooth peaks and dips, are left out.", "A reflectance is a flat surface's at normal incidence, and the colour is that of its mirror reflection in daylight. They and ε are means over polarisations. The film is free-standing and has that mean ε, and the sunlight is AM1.5G. The sphere is far smaller than the wavelength, and a value for a range is a mean over photon energy.", "r²SCAN+rVV10 misplaces the f levels of La, so the transitions from or to them are unreliable.", "The lowest plasmon is taken as the first energy at which ε₁ rises through zero with an ε₂ under 2, or under 5 if that zero is sharp. The strongest peak of energy loss can lie far higher."], "values": {"unscreened_plasma_energy_of_free_electrons_eV": 3.77, "least_unscreened_plasma_energy_over_polarisations_eV": 3.68, "polarisation_of_plasmon_and_onset": "none, as they are those of the mean ε", "lowest_plasmon_eV": 1.16, "interband_onset_eV": null, "width_of_clear_window_above_plasmon_eV": 0.19, "reflectance_percent": {"450 nm": 35, "550 nm": 31, "633 nm": 31, "650 nm": 30}, "permittivity_at_633_nm": {"ε1": 8.8, "ε2": 6.2}, "interband_ε2": {"0.5 eV": 1.7, "0.75 eV": 0.63, "1 eV": 0.39, "1.25 eV": 0.63, "1.5 eV": 1.8, "2 eV": 6.3, "3 eV": 9.6, "5 eV": 11}, "colour_CIELAB": {"L*": 63, "a*": -1, "b*": -4, "C*": 4}, "sunlight_absorbed_by_an_opaque_piece_percent": 62, "daylight_through_a_10_nm_film_percent": 48, "width_of_hyperbolic_range_eV": 0.0, "absorption_of_a_small_sphere_in_water_um2_per_um3": {"400 to 700 nm": 11, "700 to 1350 nm": 13}, "mean_interband_ε2_from_800_to_2500_nm": 0.84}, "structure": {"cell": {"a": 4.641, "c": 22.562}, "sites": [["La", "6c", 0, 0, 0.2506], ["Bi", "3a", 0, 0, 0], ["Te", "3b", 0, 0, 0.5]], "relaxed_in": "r²SCAN+rVV10", "starting_structure": "a calculated one from the Alexandria database"}, "ground_state": {"method": "r²SCAN+rVV10", "program": "dft", "energy_above_hull_meV_per_atom": 0, "magnetic_order": "none"}, "notes_on_the_results": {"notes": ["The free electrons' plasma energy is 3.77 eV (3.7 across c and 3.9 along c). With the transitions between bands, the lowest plasmon lies at 1.16 eV, where the mean ε₁ rises through zero and ε₂, with the free electrons' part, is 1.4. By axis, the lowest plasmons are: 1.16 eV across c and 1.17 eV along c.", "Up to 8 eV, the mean ε₂ of the transitions between bands has local peaks of 11 at 3.8 eV and 11 at 5.0 eV. It is already over 1 at 0.3 eV, the lowest energy that is looked at, so no onset is given. But it falls under 1 higher up. Counting only energies below 5 eV, it stays there longest from 0.62 eV, and that stretch ends at 1.35 eV. It stays under 1 from the plasmon up to 1.35 eV, which is a clear window of 0.19 eV.", "Between 0.5 and 5 eV, a small sphere of it in water absorbs with its most prominent peak at 1.04 eV, where its cross-section for each volume is 66 μm² per μm³ and ε is −3.2 + 1.6i for the polarisation that absorbs most. The sphere's plasmon needs ε₁ near −3.5 and a small ε₂.", "From 5.71 eV to 5.83 eV, ε₁ is negative for one polarisation and positive for another, and that is the widest of several such stretches. But to count as hyperbolic it has to be larger in size than ε₂ in both, and no such range is 0.05 eV wide. Within that stretch it comes nearest at 5.76 eV, where ε is −0.54 + 8.5i across c and 0.24 + 7.9i along c."]}, "run_times": {"this_property": ["r²SCAN+rVV10 single point with independent-particle optics (4 atoms, 500 k-points, 89 bands, k·p interpolation between the k-points): 53 s on 4 vCPUs (AMD EPYC)."]}}